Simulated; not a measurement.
{"formula": "Rb4BiPu3Se8", "space_group": "R-3m", "property": "magnetic ground state among collinear orders", "method": {"name": "r²SCAN+rVV10", "program": "dft", "known_error": "On compounds of Ce, Yb and the actinides in our tests, it told rightly whether a magnet has a net moment or is an antiferromagnet in 29 of 41, and gave moments to 30 of 43 that have no magnetic order."}, "notes": ["The moments are spins alone, and a site's is that within a sphere whose radius is about 0.4 of its atom's shortest bond.", "A label such as Se1 counts that element's sites, in the structure's order.", "The values with spin–orbit coupling rest on a further run, with no atom moved and the spins started along c. All the others leave it out. A small change in an actinide's spin doesn't show that the coupling matters little.", "A partly filled 5f shell has several states in r²SCAN, and a calculation can end in one that is up to 0.1 eV per atom above the lowest, with another gap and another ranking of the magnetic orders.", "The moments on plutonium are the spins alone, without the orbital moment, which opposes the spin and is usually as large or larger. The real moments on plutonium, and their order, may be quite different, or they may vanish. With five 5f electrons plutonium's real moment is about 1 μB at most, and with six it is zero, so a larger spin here doesn't mean a larger real moment.", "r²SCAN puts the filled 5f levels of plutonium too high and the empty ones too low, so the real gap may be much wider than r²SCAN's.", "With spin–orbit coupling a gap in r²SCAN+rVV10 is usually too narrow, so it needn't be nearer the real one than the gap without."], "caution": "Some of these results are doubtful; see the notes after them.", "values": {"magnetic_order": "ferromagnetic", "kind_of_order_is_decided_in_this_method": false, "net_moment_μB_per_formula_unit": 15.0, "magnetisation_T": 0.34, "site_moments_μB": {"Pu": 4.85, "Se1": -0.08, "Se2": -0.05}, "with_spin_orbit": {"sizes_of_spin_moments_μB": {"Pu": 4.67}, "net_spin_moment_μB_per_formula_unit": 14.56}, "without_it_on_the_same_k_points": {"sizes_of_spin_moments_μB": {"Pu": 4.85}, "net_spin_moment_μB_per_formula_unit": 15.0}, "list_of_orders": [{"order": "spins opposed in none of the Pu–Pu pairs at 4.32 Å and all at 8.24 Å", "energy_meV_per_magnetic_atom": 0.0}, {"order": "parallel spins", "energy_meV_per_magnetic_atom": 0}, {"order": "spins opposed in 2/3 of the Pu–Pu pairs at 4.32 Å and 2/3 at 8.24 Å", "energy_meV_per_magnetic_atom": 17.7}, {"order": "spins opposed in 2/3 of the Pu–Pu pairs at 4.32 Å and 1/3 at 8.24 Å", "energy_meV_per_magnetic_atom": 18.3}]}, "structure": {"cell": {"a": 8.634, "c": 23.578}, "sites": [["Rb", "3a", 0, 0, 0], ["Rb", "9e", 0.5, 0, 0], ["Bi", "3b", 0, 0, 0.5], ["Pu", "9d", 0.5, 0, 0.5], ["Se", "6c", 0, 0, 0.2332], ["Se", "18h", 0.1655, 0.8345, 0.0997]], "relaxed_in": "r²SCAN+rVV10", "starting_structure": "a calculated one from the Alexandria database"}, "ground_state": {"method": "r²SCAN+rVV10", "program": "dft", "energy_above_hull_meV_per_atom": 0}, "notes_on_the_results": {"notes": ["By their coarse meshes of k-points, the list's energies can be several meV off.", "The magnetic order is undecided, since the lowest states are too close to rank with confidence. One of them has opposed spins and no net moment, and the values are for another.", "This is the lowest state found from six collinear starts. The list's distances and energies, per Pu, are from rougher runs with fewer k-points, on the structure relaxed from parallel spins. With the full k-points, and relaxed only where that promised a gain, the best other state lies within 0.1 meV per Pu of it. The list leaves out further states, from +26 up."]}}